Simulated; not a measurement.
{"formula": "CsPa2Cl8", "space_group": "P-1", "property": "orbital make-up of the electronic states", "method": {"name": "r²SCAN+rVV10, with Löwdin's projections of the states", "program": "our DFT code", "known_error": "In our tests on 61 crystals, our DFT code and VASP agreed within 0.05 eV on a centre and 1 point on a share nine times in ten, but another choice of orbitals often changes a share by 10 to 60% of itself, and typically moves a centre by 0.1 eV, or by 0.3 for an early metal's d and 0.7 for a metal's p."}, "notes": ["Our DFT code projects the states on free atoms' orbitals, made orthogonal by Löwdin's method, and our own script averages over energy, so counts and shares are approximate.", "A shell's centre is the mean energy of the middle 80% of its filled states, over all its element's atoms, and its marks are the means around their 10% and 90% points. Its count includes its share of the bonds, so a formally empty shell has one too.", "Energies are from the valence-band top, and states are counted down to −12 eV, or −17 for Cs 5p, Pa 6d and Cl 3p. A shell may have gaps between its marks, so its centre is a mean and needn't be a level. Weight in a distant band can pull a mark far out, and the centre too.", "In reality the 5f states of Pa are much changed by spin–orbit coupling and by correlation, which are left out, so their figures are only a rough guide.", "The shares of the highest filled and the lowest empty state are means over any states that are degenerate with them. Those within 0.3 eV can differ, since a flatter band nearby can outweigh that state.", "The rest of the states lies in shells that aren't named, such as most elements' outer s, or in no orbital, as between the atoms. Most metals' empty p shells aren't projected on, so their neighbours' counts and shares take in part of that weight.", "The empty d shell of Cs isn't projected on, so the other atoms' shares take in part of that weight.", "The d shell of Pa is wide enough to take in part of the neighbours' states, so its weight in the filled states can be too high.", "These states are calculated without spin–orbit coupling, which would split Cs 5p.", "The remaining notes are on the crystal's structure and ground state.", "Few compounds of Pa have been made, so a missing competing phase is likelier than usual.", "A partly filled 5f shell has several states in r²SCAN, and a calculation can end in one that is up to 0.1 eV per atom above the lowest, with another gap and another ranking of the magnetic orders. An order of the 5f electrons can distort a crystal far more here than it really does: in our tests it strained a cubic one by 3.5%.", "r²SCAN puts the filled 5f levels of protactinium too high and the empty ones too low, so the real gap may be much wider than r²SCAN's, as it was by 1.5 to 2 eV in our tests of three dioxides.", "r²SCAN+rVV10 can choose the wrong magnetic order, or give one to a crystal that really has none."], "caution": "The crystal's structure or ground state is in some doubt; see the notes after the results.", "values": {"filled_shells": {"Cs 5p": {"electrons_per_atom": 6.0, "centre_eV": -9.58, "lower_mark_eV": -9.7, "upper_mark_eV": -9.3}, "Pa 6d": {"electrons_per_atom": 1.6, "centre_eV": null, "lower_mark_eV": null, "upper_mark_eV": -4.5}, "Pa 5f": {"electrons_per_atom": 2.0, "centre_eV": -1.23, "lower_mark_eV": -5.1, "upper_mark_eV": 0.0}, "Cl 3p": {"electrons_per_atom": 5.3, "centre_eV": -5.07, "lower_mark_eV": -6.4, "upper_mark_eV": -4.1}}, "shares_within_0.3_eV_of_the_valence_band_top_percent": {"Pa 5f": 92, "Pa 6d": 4, "Cl 3p": 3, "the rest": 2}, "shares_within_0.3_eV_of_the_conduction_band_bottom_percent": {"Pa 5f": 88, "Cl 3p": 5, "Pa 6d": 4, "the rest": 2}, "shares_of_the_highest_filled_state_percent": {"Pa 5f": 90, "Pa 6d": 5, "Cl 3p": 3, "the rest": 1}, "shares_of_the_lowest_empty_state_percent": {"Pa 5f": 85, "Pa 6d": 8, "Cl 3p": 4, "the rest": 3}, "other_spins_edge_below_the_valence_band_top_eV": 3.82, "other_spins_edge_above_the_conduction_band_bottom_eV": 0.85, "top_and_bottom_have_opposite_spins": false}, "structure": {"cell": {"a": 6.614, "b": 6.638, "c": 8.693, "alpha": 110.13, "beta": 94.74, "gamma": 99.91}, "sites": [["Cs", "1a", 0, 0, 0], ["Pa", "2i", 0.3047, 0.2339, 0.5657], ["Cl", "2i", 0.0972, 0.8425, 0.5949], ["Cl", "2i", 0.1845, 0.4427, 0.845], ["Cl", "2i", 0.3396, 0.428, 0.325], ["Cl", "2i", 0.3919, 0.9155, 0.2847]], "relaxed_in": "r²SCAN+rVV10", "starting_structure": "a calculated one from the Alexandria database"}, "ground_state": {"method": "r²SCAN+rVV10", "program": "our DFT code", "energy_above_hull_meV_per_atom": 25, "magnetic_order": "ferromagnetic", "kind_of_order_is_decided_in_this_method": false}, "notes_on_the_results": {"notes": ["Part of Pa 6d lies far down, among the s bands, which pull its lower mark down to −9.5 eV, and can pull its centre too, which comes out at −5.88 eV, so neither is given as a value.", "The highest energy at which Cs 5p holds most of the states is −9.49 eV, and the next band begins 2.50 eV above that.", "The remaining notes are on the crystal's structure and ground state.", "The crystal's relaxation began in space group C2/m with 11 atoms in the primitive cell, and didn't keep that symmetry.", "The ground state's moments on protactinium are the spins alone, without the orbital moments that spin–orbit coupling brings. The real moments on protactinium, and their order, may be quite different, or they may vanish.", "The magnetic order is undecided, since an order that lay near or below parallel spins in rougher runs has no final run on this structure."]}, "run_times": {"this_property": ["Our DFT code, r²SCAN+rVV10 single point with density of states (22 atoms, 60 k-points, 315-point k-mesh for the density of states, spin-polarised): 10 min on 16 vCPUs (Intel Xeon)."]}}